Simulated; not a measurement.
{"formula": "PmRhTeO6", "space_group": "P-31c", "property": "relaxed structure and formation energy", "method": {"name": "r²SCAN", "program": "our DFT code", "known_error": "On compounds of trivalent lanthanides with 4f in the core in our tests, it missed measured volumes by 1.5% and five formation enthalpies by 0.1 eV per atom on average. Its competing phases and elements may have used any of our builds. Put on one zero, their energies agreed within 0.13 meV per atom in nine of ten, but about one magnetic run in fifty ended in another state."}, "notes": ["A learned potential took the relaxation's first steps, and DFT finished it. No distortion of lower symmetry was looked for, except any that an order of spins or orbitals brings, so the crystal may be unstable against one.", "The values with spin–orbit coupling rest on a further run, with no atom moved. All the others leave it out.", "The hull is built from a list of measured and predicted phases of these elements, in the same method. Most of those were relaxed by a learned potential and then loosely by DFT, which in a few left the potential's cell as it was.", "The density takes Pm's mass number as 145.", "Our list of phases has no other structure of this formula, so none was compared.", "Pm is calculated as trivalent, with its 4f electrons held in the core, so their moment and levels are left out. Its PAW file is pslibrary's, regenerated with an added f projector that was set by agreement with VASP.", "Holding 4f in the core leaves false steps in formation energy from one lanthanide to the next. In our tests against measurement, and relative to La₂O₃, the sesquioxides in plain r²SCAN are bound too weakly by 0.4 eV for each Pr, 0.25 for Nd and 0.1 for Sm, and too strongly by up to 0.1 for Tb to Er and 0.2 for Tm. Gd's and Lu's, with 4f in the valence, are 0.15 and 0.2 too weak on that scale. The steps are smaller in alloys. The energy above the hull mostly cancels these steps. A frozen 4f shell overstates the lanthanides' contraction. In our r²SCAN tests against measured cells, insulators' volumes were typically 2% too large with Pr or Nd and 1 to 2% too small with Dy to Tm, against 0.5% too large with Y, La or Lu.", "Promethium has no stable isotope, so this crystal is radioactive.", "The gap in r²SCAN is usually too narrow, but the 4f levels that are left out, above all Pr's and Tb's, can really lie inside a wide gap, and make the real one narrower still.", "Its values with spin–orbit coupling are our DFT code's without it, plus the changes that VASP finds in r²SCAN, since our DFT code can't add it with our PAW files that hold 4f electrons in the core."], "values": {"formation_energy_eV_per_atom": -1.888, "energy_above_hull_meV_per_atom": 0, "band_gap_eV": 2.54, "gap_is_direct": false, "least_direct_gap_eV": 2.58, "density_g_per_cm3": 6.6, "volume_Å3_per_atom": 13.18, "magnetic_order_without_4f_moments": "none", "formation_energy_with_spin_orbit_eV_per_atom": -1.881, "band_gap_with_spin_orbit_eV": 2.5, "least_direct_gap_with_spin_orbit_eV": 2.55, "dimensions_of_bonding": 3, "is_polar": false, "nearest_neighbours_Å": {"Te–O": 1.94, "Rh–O": 2.04, "Pm–O": 2.37}, "neighbours": {"Pm": "6 O at 2.37 Å [PmO₆ octahedron]", "Rh": "6 O at 2.04 Å [RhO₆ octahedron, angles 79 to 94°]", "Te": "6 O at 1.94 Å [TeO₆ octahedron, angles 84 to 92°]", "O": "1 Te at 1.94 Å, 1 Rh at 2.04 Å (Te–O–Rh 98°) and 1 Pm at 2.37 Å"}, "shortest_distances_of_other_pairs_Å": {"Pm–Rh": 3.92}, "lowest_mixture_of_other_formulas": [{"formula": "Pm2TeO6", "space_group": "P2_12_12_1", "share_of_atoms": 0.429, "formation_energy_eV_per_atom": -2.726, "structure_is_by_analogy": true}, {"formula": "RhO2", "space_group": "P4_2/mnm", "share_of_atoms": 0.333, "formation_energy_eV_per_atom": -0.956, "structure_is_from": "the Materials Project"}, {"formula": "Pm2Te4O11", "space_group": "C2/c", "share_of_atoms": 0.135, "formation_energy_eV_per_atom": -1.971, "structure_is_by_analogy": true}, {"formula": "Te4O9", "space_group": "R-3", "share_of_atoms": 0.103, "formation_energy_eV_per_atom": -1.032, "structure_is_from": "the Materials Project"}], "energy_above_that_mixture_meV_per_atom": -29}, "structure": {"cell": {"a": 5.218, "c": 10.057}, "sites": [["Pm", "2b", 0, 0, 0], ["Rh", "2c", "1/3", "2/3", 0.25], ["Te", "2d", "2/3", "1/3", 0.25], ["O", "12i", 0.0137, 0.3689, 0.6427]], "relaxed_in": "r²SCAN", "before_relaxation": {"source": "a calculated one from the Alexandria database", "space_group": "P-31c", "cell": {"a": 5.284, "c": 10.096}, "sites": [["Pm", "2b", 0, 0, 0], ["Rh", "2c", "1/3", "2/3", 0.25], ["Te", "2d", "2/3", "1/3", 0.25], ["O", "12i", 0.0114, 0.3665, 0.6418]]}}, "notes_on_the_results": {"notes": ["Through its 6 O, Pm shares corners with 6 Rh and 6 Te. Through its 6 O, Rh shares edges with 3 Te, and corners with 6 Pm. Through its 6 O, Te shares edges with 3 Rh, and corners with 6 Pm.", "The formation energy is relative to double hcp Pm, fcc Rh, trigonal Te and O₂ molecules.", "No moments survive from a start with parallel spins.", "The band gap is indirect, from M to a point near k = (0.6, −0.22, 0.47). The least direct gap lies at a point near k = (0.52, −0.22, 0.47). Here k is in the reciprocal axes of the conventional cell.", "In VASP's r²SCAN, the gap with spin–orbit coupling is 2.50 eV, against 2.54 eV without it."]}, "run_times": {"relaxation_and_ground_state": ["The learned potential PET-OMat, first guess at the structure, which DFT may not use (18 atoms): 8 s on 4 vCPUs (AMD EPYC).", "Our DFT code, r²SCAN single point, 2 runs (18 atoms): 23 s (48 k-points, spin-polarised) and 25 s (196 k-points) on 4 vCPUs (Intel Xeon).", "Our DFT code, r²SCAN relaxation (18 atoms, 48 k-points, 5 steps): 15 s on 4 vCPUs (Intel Xeon).", "Our DFT code, r²SCAN single point with band energies, 3 runs (18 atoms, 48 k-points): from 21 s (bands at 37 k-points) to 29 s (bands at 30 k-points) on 4 vCPUs (Intel Xeon), summing to 72 s."]}}